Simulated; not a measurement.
{"film": "amorphous InGaZnO₄ of low density (5.24 g/cm³)", "defect": "an oxygen vacancy", "method": "Plane-wave PAW DFT in VASP 6.6.1, with the potentials In_d, Ga_d_GW, Zn, O and H, at 450 eV, in a periodic amorphous cell of about 72 metal atoms, made self-consistent at the one k-point (¼, ¼, ¼). Each run begins with a rough one in PBEsol, which in a charged cell gives a BRMIX warning, as it starts from neutral atoms. Every run is a single point at a structure that r²SCAN relaxed in our DFT code, in a cell that a learned potential had quenched. A defect's structure is a minimum from a search about one site. It needn't be the lowest there, nor its charge the stable one. The cell has one defect for about 100 O, and a uniform background cancels any charge. Its O are matched to the perfect film's by the least movement, which also names any vacant site, and a distance from the defect is from the nearest of that site and its H. The O K edge is the absorption of X-rays by one O's 1s electron, in the dipole approximation, as the mean of three polarisations. The cell is made self-consistent, without spin, with a whole 1s electron or half of one taken from that O and from the cell, in the meta-GGA r²SCAN or LAK. With that density held, the empty levels are found at four special k-points. A line's energy is its level, plus the cost in total energy of the whole hole in the same functional, plus one constant for each method, which puts crystalline ZnO's highest peak at 537.6 eV, the median of seven published spectra, which span 1.1 eV. Lines are Gaussians, 1 eV wide at half height, and there are no vibrations or excitations of a second electron. Everything is for 528 to 548 eV. The edge is where the cross-section first reaches 0.25 Mb, the mean energy is weighted by it, and a peak is a maximum that stands out by 3% of the highest. An initial-state shift is the depth of r²SCAN's 1s level with no hole, less the mean in the perfect cell. For that, the levels of the half of the atoms that lie furthest from the defect are aligned with the perfect cell's. The O is the hydroxyl's, or at a vacancy the one within 4 Å whose level the vacancy changes most, up or down. It's compared with the O at the same site of the perfect film. A film's spectrum would be the mean over all its O. In, Ga and Zn count as bonded to O within 2.65, 2.35 and 2.5 Å, and to H within 2.45, 2.2 and 2.25, and H to O within 1.3.", "film's_making": "The film is modelled by 8 cubic, periodic and stoichiometric cells of 168 atoms, with no surface and no hydrogen of their own. A learned potential cooled each from a melt, at 10 K/ps from 1,900 to 700 K, in a swollen box that it then released, which left it less dense, with wider voids. r²SCAN relaxed the cells to zero pressure, though a cube keeps a shear stress of about 1 GPa, and aged them: it put a vacancy (neutral, and +2) or a proton at each O, or a hydride beside each metal atom, relaxed, undid that and relaxed again, and kept any form that was over 0.04 eV lower with no O–O or metal–metal bond. A wider search can still find lower ones. A sputtered or ALD film isn't made so, and its structure may differ.", "known_errors": "At three sites in r²SCAN with a whole hole, a 3×3×3 mesh in place of the four k-points changed the cross-section by 1% on average, and moved the edge and peaks by at most 0.1 eV, though a faint peak can come or go. No larger cell was tried, and no second code has repeated a spectrum.", "lab_check": "Six measured peaks of crystalline β-Ga₂O₃, In₂O₃ and Mg(OH)₂ were compared with our nearest ones. On the scale that we had fixed beforehand, from the highest peaks of ZnO and MgO, r²SCAN's with a whole hole were 1.0 eV off on average, or 30% of the peaks' spacing, which misses our bar of 15%. That matched different peaks of MgO, so after seeing the spectra we set the scale here on ZnO alone. On it the miss is 0.5 eV (15%) with a whole hole in either functional, which is no fresh test. Half a hole does as well on the oxides, but gives no separate first peak in the hydroxide. The heights weren't checked, and we found no measured spectrum of a film like these or of a defect.", "series": "O K edges: oxygen vacancies in amorphous InGaZnO₄ of low density (5.24 g/cm³)", "cell": {"name": "cell 6, site 162", "atoms_with_no_defect": "In24 Ga24 Zn24 O96", "side_Å": 13.49, "film's_density_g/cm³": 5.24}, "charge": "0", "metals_about_the_vacant_site_in_the_perfect_film": "InZn2", "atoms_within_4_Å_of_the_defect_or_described_below,_by_their_numbers_in_this_cell,_xyz_in_Å": "the vacant site: 0.00 0.00 0.00; In 1: -1.20 1.20 -0.14; Zn 53: -0.67 -1.27 -0.93; O 150: 0.60 2.28 -0.88; O 117: 1.25 -2.22 -1.17; Zn 57: 2.89 0.27 0.29; O 157: -1.29 -0.67 -2.67; Ga 37: 1.58 -2.60 0.65; O 89: 2.70 -1.31 1.32; Ga 33: 1.32 2.93 0.68; O 101: 0.07 -2.92 1.62; O 75: -3.23 0.60 -1.08; O 137: -1.54 -3.04 -0.91; O 144: 2.77 1.92 1.17; O 122: -0.10 3.09 1.78; O 134: 3.24 0.01 -1.59; Ga 24: 2.38 -1.36 -2.47; O 138: -2.51 2.83 0.29; Ga 31: -1.43 -3.52 0.82", "O": "atom 89", "is": "the most changed O within 4 Å", "neighbours_(and_how_many_O_each_metal_has)": "Ga at 1.83 Å (4 O), Zn at 1.88 Å (3 O), Zn at 1.90 Å (3 O)", "from_the_defect_Å": 3.28, "in_the_perfect_film": "Ga at 1.81 Å (4 O), Zn at 1.87 Å (3 O), Zn at 1.98 Å (4 O)", "moved_from_there_Å": 0.12, "initial-state_shift_in_r²SCAN_eV": 0.67, "of_which_the_change_from_the_perfect_film_eV": 0.61, "absorption_in_the_perfect_film": {"cross-section_in_Mb_at_every_0.5_eV_from_528_eV": {"r²SCAN, whole hole": "0.00 0.00 0.00 0.00 0.00 0.00 0.03 0.10 0.22 0.39 0.54 0.78 1.04 1.09 1.02 1.00 1.11 1.05 0.80 0.65 0.61 0.59 0.59 0.59 0.53 0.46 0.40 0.34 0.33 0.35 0.32 0.31 0.32 0.32 0.33 0.35 0.36 0.37 0.41 0.45 0.45", "r²SCAN, half a hole": "0.00 0.00 0.00 0.00 0.00 0.01 0.03 0.09 0.20 0.29 0.41 0.62 0.81 0.90 0.90 1.03 1.34 1.36 1.05 0.88 0.84 0.81 0.84 0.83 0.77 0.67 0.54 0.47 0.46 0.41 0.37 0.37 0.37 0.38 0.38 0.38 0.39 0.43 0.47 0.49 0.48", "LAK, whole hole": "0.00 0.00 0.00 0.00 0.00 0.01 0.05 0.13 0.27 0.44 0.62 0.90 1.06 1.03 0.95 0.98 1.06 0.95 0.72 0.62 0.58 0.53 0.57 0.56 0.49 0.43 0.38 0.33 0.34 0.35 0.31 0.30 0.31 0.31 0.33 0.34 0.35 0.37 0.41 0.43 0.43"}, "peaks_in_eV_(and_Mb)": {"r²SCAN, whole hole": "534.3 (1.09), 536.1 (1.12)", "r²SCAN, half a hole": "536.2 (1.41)", "LAK, whole hole": "534.1 (1.06), 536.0 (1.06), 539.2 (0.58)"}, "edge_eV": {"r²SCAN, whole hole": 532.08, "r²SCAN, half a hole": 532.28, "LAK, whole hole": 531.93}, "mean_energy_eV": {"r²SCAN, whole hole": 538.48, "r²SCAN, half a hole": 538.9, "LAK, whole hole": 538.37}}, "absorption_with_the_defect": {"cross-section_in_Mb_at_every_0.5_eV_from_528_eV": {"r²SCAN, whole hole": "0.00 0.00 0.00 0.00 0.00 0.00 0.00 0.01 0.04 0.21 0.57 0.92 1.19 1.30 1.11 0.87 0.85 0.94 0.90 0.70 0.56 0.56 0.57 0.59 0.54 0.43 0.39 0.41 0.40 0.40 0.39 0.37 0.37 0.36 0.35 0.35 0.34 0.32 0.32 0.36 0.44", "r²SCAN, half a hole": "0.00 0.00 0.00 0.00 0.00 0.00 0.00 0.02 0.08 0.22 0.37 0.61 0.95 1.17 1.06 0.94 1.02 1.21 1.19 0.91 0.77 0.77 0.79 0.80 0.68 0.58 0.57 0.55 0.53 0.51 0.46 0.43 0.42 0.42 0.42 0.40 0.37 0.35 0.37 0.43 0.49", "LAK, whole hole": "0.00 0.00 0.00 0.00 0.00 0.00 0.00 0.01 0.08 0.35 0.75 1.07 1.24 1.12 0.91 0.80 0.85 0.89 0.81 0.63 0.55 0.55 0.56 0.56 0.49 0.39 0.38 0.41 0.40 0.39 0.39 0.36 0.34 0.34 0.34 0.33 0.32 0.31 0.32 0.38 0.44"}, "peaks_in_eV_(and_Mb)": {"r²SCAN, whole hole": "534.4 (1.30), 536.6 (0.95), 539.5 (0.59)", "r²SCAN, half a hole": "534.5 (1.17), 536.7 (1.24), 539.3 (0.81)", "LAK, whole hole": "534.0 (1.24), 536.5 (0.89)"}, "edge_eV": {"r²SCAN, whole hole": 532.57, "r²SCAN, half a hole": 532.61, "LAK, whole hole": 532.35}, "mean_energy_eV": {"r²SCAN, whole hole": 538.55, "r²SCAN, half a hole": 538.95, "LAK, whole hole": 538.44}}, "change_from_the_perfect_film_eV": {"edge": {"r²SCAN, whole hole": 0.49, "r²SCAN, half a hole": 0.33, "LAK, whole hole": 0.43}, "mean energy": {"r²SCAN, whole hole": 0.07, "r²SCAN, half a hole": 0.06, "LAK, whole hole": 0.07}}, "run_times": ["r²SCAN ground state, with core levels and field gradients, in VASP, 2 runs (167 to 168 atoms): 503 to 827 s each on 16 vCPUs (AMD EPYC).", "r²SCAN single point with a core hole, and its absorption at that density, in VASP, 2 runs (167 to 168 atoms): 2,350 to 2,635 s each on 16 vCPUs (AMD EPYC, Intel Xeon).", "r²SCAN single point with half a core hole, and its absorption at that density, in VASP, 2 runs (167 to 168 atoms): 2,696 to 2,772 s each on 16 vCPUs (Intel Xeon).", "LAK single point with a core hole, and its absorption at that density, in VASP, 2 runs (167 to 168 atoms): 2,674 to 4,555 s each on 16 vCPUs (AMD EPYC, Intel Xeon).", "LAK ground state, with core levels and field gradients, in VASP, 2 runs (167 to 168 atoms): 783 to 1,194 s each on 16 vCPUs (AMD EPYC)."]}